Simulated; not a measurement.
{"series": "The residual resistivity of TiSi2 (C54) with Pd on sites of Ti", "what_changes": "their number", "about": "These values are gathered from the members' own records, and the series may have further members that aren't given here. A pair of members is compared in the methods that have both. The methods disagree on it if two put it in opposite orders, each by more than any stated margin, and it's otherwise too close to tell if one is within that margin. Signs are counted likewise. A percentage is null where the mean size is within the margin. Agreement between methods doesn't show that they're right.", "quantities": [{"quantity": "the residual resistivity, in µΩ·cm", "methods_and_checks": ["The Kubo–Greenwood formula on plane-wave DFT in VASP, with our own extrapolation from an added scattering rate η to none, in three random supercells of about 200 sites, with their atoms at rest after relaxations by a learned potential and then PBEsol. The cells' scatter leaves a value unsure by several per cent or more, in all the methods alike, so close members' order is unsure. We didn't calculate whether a crystal would hold so much disorder. We compared about 680 of our results with about 3 defects for each 100 sites, in PBEsol, with the dilute limit by another method and program, which they needn't match exactly. In hosts with ample carriers, about 530 defects with no spin gave a median of 0.99 times that limit, with four fifths between 0.78 and 1.22 times, and all between 0.3 and 2.5. Another 70 weak scatterers, whose limit is under 5 µΩ·cm, gave 0.8 to 2.3 times, and 34 that were run with spin 0.2 to 1.9. In semimetals and other hosts with few carriers, 46 gave 0.1 to 3.3 times. That leaves out the cases that we call unresolved and ten whose guests lay in another place, and no larger amount was compared. The functionals share these errors, so their spread is no bound on them. This method narrowly passed its lab check on crystals. r²SCAN (or PBEsol, for three with moments) was off by a factor of 1.32 on average, where our limit for passing is 1.35, against the measured residual resistivities of 21 crystals with 2 to 26% of vacancies or solutes. It gave 0.6 to 1.3 times the measured value, but 3.5 times for one nitride whose perfect crystal is unstable. It put in the right order all ten pairs that differ only in amount, and whose measured values differ by over 20%. None had interstitials or exchanged atoms, and none was of NiAl, TiN, Ru, Mo, Rh or Ir."], "members": [{"member": "2.9 for each 100 of all its sites, which is 9% of its Ti sites", "r²SCAN": 120.0, "PBEsol": 122.0, "LDA": 122.0}, {"member": "11.9 for each 100 of all its sites, which is 36% of its Ti sites", "r²SCAN": 208.0, "PBEsol": 204.0, "LDA": 204.0}], "agreement": {"margin": 2.0, "all methods": {"on_each_member's_sign": {"agree": 2, "disagree": 0}, "on_each_pair's_order": {"agree": 1, "disagree": 0}}, "PBEsol against r²SCAN": {"on_each_member's_sign": {"agree": 2, "disagree": 0}, "on_each_pair's_order": {"agree": 1, "disagree": 0}, "mean_difference": -1.0, "mean_absolute_difference_as_percent_of_the_mean_size": 1.8, "mean_absolute_difference_in_changes_between_members_as_percent_of_their_mean_size": 6.8}, "LDA against r²SCAN": {"on_each_member's_sign": {"agree": 2, "disagree": 0}, "on_each_pair's_order": {"agree": 1, "disagree": 0}, "mean_difference": -1.0, "mean_absolute_difference_as_percent_of_the_mean_size": 1.8, "mean_absolute_difference_in_changes_between_members_as_percent_of_their_mean_size": 6.8}}}]}